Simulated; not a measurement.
{"formula": "YMg0.733Au0.267", "space_group": "Pm-3m", "property": "random alloy", "of": {"alloy": "YMg1-xAux", "x": 0.267}, "method": {"name": "r²SCAN on a special quasirandom cell of 60 atoms, at 0 K and without the entropy of mixing", "program": "The DFT code, and icet 4.0 for the arrangement", "known_error": "We have no test on such alloys, and in our tests on eight alloys of two metals, the mixing energy missed the measured or fitted one by 17 meV per atom on average, and by 48 in Cu–Au."}, "notes": ["Neither end member was found to have moments, and the cell was calculated without spin.", "The distances are means over each shared site's 8 nearest atoms.", "The formation energy is relative to hcp Y (ferromagnetic in r²SCAN, unlike the real metal; the moments lower that metal by about 40 meV per Y atom), hcp Mg and fcc Au."], "values": {"mixing_energy_meV_per_atom": 7.3, "interaction_parameter_eV_per_shared_site": 0.074, "formation_energy_eV_per_atom": -0.319, "density_g_per_cm3": 5.03, "volume_Å3_per_atom": 26.3, "volume_above_vegards_law_percent": -0.6, "mean_nearest_neighbour_distances_Å": {"Y–Mg": 3.29, "Y–Au": 3.16}}, "structure": {"cell": {"a": 3.747}, "sites": [["Y", "1a", 0, 0, 0], [{"Mg": 0.733, "Au": 0.267}, "1b", 0.5, 0.5, 0.5]], "relaxed_in": "r²SCAN", "starting_structure": "one between the relaxed YMg and YAu, both begun in the structure of YMg, which is a measured one from the Crystallography Open Database"}, "ground_state": {"method": "r²SCAN", "program": "dft", "energy_above_hull_meV_per_atom": 37}, "notes_on_the_results": {"notes": ["Among measured and predicted phases the hull is of YMg (Pm-3m), Y2Au (Pnma) and YMgAu (P-62m), and lies 30 meV per atom below the end members in this structure, from which the mixing energy is taken.", "The mixing energy takes the end members on their usual meshes, and would be 7.5 meV per atom with them on the cell's own k-points. In our tests on small cells of metals, the k-points left errors of up to 4 meV per atom in the mixing energy.", "The structure is the supercell's average, in YMg's symmetry, and the atoms lie up to 0.54 Å from its sites. A learned potential took the relaxation's first steps, and DFT finished it."]}, "run_times": {"this_property": ["r²SCAN single point, 9 runs: from 2 s (2 atoms, 11×11×11 k-mesh, light settings) to 5 s (4 atoms, 512 k-points, spin-polarised, light settings) on 4 vCPUs (AMD EPYC), summing to 30 s.", "r²SCAN relaxation, 2 runs (2 atoms): 3 s (13×13×13 k-mesh, 2 steps) and 5 s (4,000 k-points, 4 steps) on 4 vCPUs (AMD EPYC).", "r²SCAN single point with band energies (2 atoms, 864 k-points, bands at 140 k-points): 3 s on 4 vCPUs (AMD EPYC).", "The learned potential PET-MAD, first guess at the structure, which DFT may not use (2 atoms): 17 s on 4 vCPUs (AMD EPYC).", "r²SCAN single point, 12 runs: from 4 s (2 atoms, 256 k-points, spin-polarised) to 33 s (2 atoms, 2,160 k-points) on 4 vCPUs (AMD EPYC), summing to 2.0 min.", "r²SCAN single point (60 atoms, 72 k-points): 2.9 min on 16 vCPUs (AMD EPYC).", "r²SCAN relaxation, 2 runs (2 atoms): 7 s (2,048 k-points, 4 steps) and 9 s (4,394 k-points, 2 steps) on 4 vCPUs (AMD EPYC).", "r²SCAN relaxation (60 atoms, 36 k-points, 5 steps): 3.8 min on 16 vCPUs (AMD EPYC).", "r²SCAN single point with band energies (2 atoms, 11×11×11 k-mesh, bands at 176 k-points): 7 s on 4 vCPUs (AMD EPYC).", "The learned potential PET-MAD, relaxations of the shaken end members, with the choice of their supercell (60 atoms): 57 s on 4 vCPUs (AMD EPYC).", "icet and the learned potential PET-MAD, search for a special quasirandom structure, and its relaxation to start DFT from (60 atoms): 51 s on 4 vCPUs (AMD EPYC).", "Together these used 2.1 vCPU-hours.", "Its runs, timed or not, include those on its pure end members."]}}